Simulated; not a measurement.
{"formula": "CuAuIn2Se4", "space_group": "I-42m", "property": "optical response and colour of a metal", "method": {"name": "r²SCAN+rVV10", "program": "dft", "known_error": "In our tests on 21 metals, its reflectance near 633 nm missed the measured one by 4 percentage points in the median, but by 19 to 28 in copper, TiN and AuAl₂, and in an earlier test by 38 in VN."}, "notes": ["The spectrum is that of independent particles, without local fields or spin–orbit coupling. The free electrons' damping isn't calculated, but taken as 0.1 eV. The transitions between bands are smeared by 0.1 eV, and their lifetimes, which would smooth peaks and dips, are left out.", "A reflectance is a flat surface's at normal incidence, and the colour is that of its mirror reflection in daylight. They and ε are means over polarisations. The film is free-standing and has that mean ε, and the sunlight is AM1.5G. The sphere is far smaller than the wavelength, and a value for a range is a mean over photon energy. The dip is the lowest clear local minimum from 390 to 750 nm, and its place is only rough.", "The remaining notes are on the crystal's structure and ground state.", "r²SCAN+rVV10 puts Cu's and Ag's filled d levels too high, so such a compound's gap is typically 0.6 to 1.1 eV too narrow, and can close."], "caution": "Some of these results are doubtful; see the notes after them.", "structure": {"cell": {"a": 5.918, "c": 11.695}, "sites": [["Cu", "2a", 0, 0, 0], ["Au", "2b", 0, 0, 0.5], ["In", "4d", 0, 0.5, 0.25], ["Se", "8i", 0.2353, 0.2353, 0.1159]], "relaxed_in": "r²SCAN+rVV10", "starting_structure": "a calculated one from the Alexandria database"}, "values": {"unscreened_plasma_energy_of_free_electrons_eV": null, "polarisation_of_plasmon_and_onset": "none, as they are those of the mean ε", "lowest_plasmon_eV": null, "interband_onset_eV": null, "reflectance_percent": {"450 nm": 28, "550 nm": 26, "633 nm": 27, "650 nm": 28}, "permittivity_at_633_nm": {"ε1": 6.7, "ε2": 5.5}, "dip_in_reflectance": {"wavelength_nm": 540, "reflectance_percent": 26}, "interband_ε2": {"0.5 eV": 4.6, "0.75 eV": 4.1, "1 eV": 3.9, "1.25 eV": 4.5, "1.5 eV": 6.0, "2 eV": 5.3, "3 eV": 6.0, "5 eV": 8.1}, "colour_CIELAB": {"L*": 58, "a*": 2, "b*": -3, "C*": 4}, "sunlight_absorbed_by_an_opaque_piece_percent": 71, "daylight_through_a_10_nm_film_percent": 60, "width_of_hyperbolic_range_eV": 0.0, "absorption_of_a_small_sphere_in_water_um2_per_um3": {"400 to 700 nm": 8.8, "700 to 1350 nm": 3.6}, "mean_interband_ε2_from_800_to_2500_nm": 4.5}, "ground_state": {"method": "r²SCAN+rVV10", "program": "dft", "energy_above_hull_meV_per_atom": 55, "magnetic_order": "none"}, "notes_on_the_results": {"notes": ["In this method it is a semimetal, whose few free carriers depend on how the Fermi level is smeared. Their plasma energy comes out about 0.2 eV, which is too rough to count as a value, and the plasmon gets none either.", "Up to 8 eV, the mean ε₂ of the transitions between bands has local peaks of 6.9 at 1.7 eV and 9.2 at 4.6 eV. It is already over 1 at 0.3 eV, the lowest energy that is looked at, so no onset is given.", "At 633 nm, depending on the polarisation, it reflects 25% across c and 32% along c, a contrast of 7 points.", "The absorption of a small sphere of it in water has no strong, clear peak between 0.5 and 5 eV, but rises to 37 μm² per μm³ by 5 eV. The sphere's plasmon needs ε₁ near −3.5 and a small ε₂.", "From 6.32 eV to 6.57 eV, ε₁ is negative for one polarisation and positive for another, and that is the widest of several such stretches. But to count as hyperbolic it has to be larger in size than ε₂ in both, and no such range is 0.05 eV wide. Within that stretch it comes nearest at 6.44 eV, where ε is −0.26 + 7.1i across c and 0.87 + 6.4i along c."]}, "run_times": {"this_property": ["r²SCAN+rVV10 single point with independent-particle optics (8 atoms, 288 k-points, 57 empty bands): 26 min on 4 vCPUs (AMD EPYC)."]}}